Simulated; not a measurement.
{"material": "amorphous SiO₂/largely crystalline HfO₂ with an oxide layer of 75% Al and 25% Ga", "family": "dipole layers between amorphous silica and largely crystalline hafnia", "design": {"dopant": "Ga", "codopant": "Al", "share": 75}, "added_cations_1e14_per_cm2": {"Al": 5.44, "Ga": 1.81}, "method": "Learned potentials made this structure. NEP89 quenched the two films, and PET-MAD relaxed them, and then, with every mass set to 25 u, melted the middle of the stack at 5000 K, held it at 3200 K for 4.5 ps, cooled it to 1400 K in 9 ps and then to 100 K, and relaxed it. r²SCAN at 500 eV (PAW, Γ point, dipole correction) then relaxed it for up to 12 steps, towards 0.12 eV/Å. Atoms tagged 0 stayed where the potentials put them, and those tagged 2 moved as one body. The undoped stacks' and crystalline oxides' values were calculated beforehand in the DFT code, with the same PAW files. A threshold shift is the vacuum step of a blank, which is the same stack with a layer of HfO₂, less this stack's.", "check_against_measurements": "This method missed its check: for six elements, differences between mean shifts were 0.32 V off, where 0.25 was allowed and predicting no change gives 0.44. That supports a large change's direction, and not its size. The other quantities are unchecked. Measured with Al alone, in other stacks: +40 mV for each 10¹⁴/cm² (Suarez-Segovia et al., IEEE Electron Device Letters), and +0.12 V for 0.56 nm of its oxide (Zheng et al., IEEE Transactions on Electron Devices, 2022). No measured shift was compared for Ga.", "limits": "There is no silicon channel, gate metal or fixed charge, and the layer was put at the interface by hand. The potentials have no explicit long-range electrostatics. PET-MAD's energies favour large dipoles more than r²SCAN's do, so it probably exaggerates differences between layers. The slab's free faces can set its gap. The melt's height is fixed by an assumed volume for each oxide, which the added thickness mostly repeats.", "note": "This is one small glass. Its step scatters from glass to glass by 0.6 to 1.2 V, depending on the layer, so only the mean of many is a prediction. A state's shares are as the DFT code divides it among the atoms, and another division would give other shares.", "zero_of_the_shifts": "The blank only adds HfO₂ to HfO₂, which should shift nothing, yet its vacuum step lies 0.26 ± 0.05 V from that of the stack with no layer, for an unknown cause. So the zero of these shifts is unsure by about that much, and those from the blank were mostly more negative than the measured ones.", "threshold_shift_of_all_cells_V": {"mean": 0.193, "standard_error": 0.076, "cells": 128, "mean_from_the_stack_with_no_layer": 0.458}, "r2SCAN": {"vacuum_step_hafnia_less_silica_eV": -2.142, "slab_gap_eV": 3.781, "highest_filled_state_shares": {"O": 0.96, "Si": 0.03, "Hf": 0.0, "Al": 0.0, "Ga": 0.01}, "lowest_empty_state_shares": {"O": 0.39, "Si": 0.0, "Hf": 0.61, "Al": 0.0, "Ga": 0.0}, "threshold_shift_V": 0.288, "largest_force_left_eV_per_angstrom": 0.478, "dopants": {"Al": {"effective_coordination_number": 4.2, "oxygen_bond_angstrom": 1.795, "share_of_its_oxygens_on_Si": 0.37, "share_of_its_oxygens_on_Hf": 0.67}, "Ga": {"effective_coordination_number": 4.66, "oxygen_bond_angstrom": 1.899, "share_of_its_oxygens_on_Si": 0.44, "share_of_its_oxygens_on_Hf": 0.56}}, "Si_O_Si_bridges": 41, "oxygens_on_one_Si": 14, "O_O_bonds": 0}, "structure_from_the_learned_potentials": {"cell_angstrom": [10.5, 10.5, 28.0], "elements": "O O O O O O O O O O Si O O Si O Si O Si Si Si O O Si O Si Si O O O O O O O O O Si Si Si Si O O O O Si Si Si Si O O O O O O Si O Si Si Si O Si Si O O O Si O O O O O O O Hf O O Hf O O O Hf Hf O Hf O Hf Hf Hf Hf O Hf O O Hf O O O Hf Hf Hf O O O O O O O O O O O O Hf Hf O Hf Hf O O O Hf O O Hf O O O O O Hf O O O O O O Hf O O Hf O O O O Hf Al O Al O O O O O O O Al Al Al O O O O Ga Al Ga", "tags": "00000010100110011001011100111000000101111111001101010010101110101011111111121122221111221121212211222221111222121122121111112121212212212211222211111111111111111111", "positions_angstrom": [[5.554, 1.892, 6.011], [6.562, 4.452, 5.503], [10.26, 9.547, 7.449], [0.335, 1.472, 8.567], [4.855, 10.169, 7.376], [3.696, 0.195, 5.035], [8.172, 1.69, 16.238], [0.95, 10.071, 5.122], [2.102, 4.039, 15.129], [6.982, 8.707, 7.477], [5.445, 3.518, 6.305], [2.463, 5.289, 12.548], [4.286, 0.626, 11.046], [2.313, 3.588, 5.939], [0.058, 5.784, 7.714], [3.392, 6.833, 9.134], [0.505, 4.483, 9.749], [0.138, 5.9, 6.1], [1.889, 1.726, 8.171], [3.752, 6.208, 12.201], [4.656, 7.613, 8.281], [1.744, 7.201, 9.245], [1.543, 4.707, 13.719], [8.321, 3.919, 9.086], [2.177, 0.62, 5.495], [10.296, 10.442, 8.777], [6.968, 3.635, 12.576], [3.628, 0.307, 13.947], [5.235, 9.186, 15.057], [8.821, 9.131, 5.418], [3.919, 3.954, 5.848], [5.776, 3.847, 7.895], [0.394, 7.495, 5.75], [2.238, 0.575, 7.104], [6.264, 9.827, 5.235], [5.72, 10.437, 11.034], [7.304, 8.705, 5.863], [3.645, 2.104, 10.884], [1.247, 5.637, 8.834], [9.447, 7.45, 15.191], [8.748, 0.347, 9.174], [6.363, 5.128, 10.168], [3.852, 6.749, 10.677], [5.214, 10.398, 13.928], [7.601, 5.665, 5.945], [6.919, 4.729, 8.699], [8.47, 1.006, 10.633], [5.77, 9.742, 12.534], [7.612, 5.646, 7.568], [2.897, 5.366, 8.498], [9.173, 5.46, 5.499], [9.319, 2.413, 10.845], [2.057, 3.175, 7.486], [10.387, 9.056, 5.906], [0.369, 9.604, 10.053], [5.102, 0.3, 5.891], [5.884, 4.23, 11.501], [5.566, 8.991, 8.241], [2.814, 2.542, 12.177], [0.065, 9.935, 11.65], [9.484, 3.966, 10.217], [7.103, 7.134, 5.408], [5.017, 5.229, 12.437], [1.957, 2.213, 5.073], [9.942, 5.882, 15.202], [1.336, 4.87, 5.589], [5.822, 9.396, 9.792], [9.008, 10.437, 11.733], [4.895, 3.144, 10.794], [9.182, 4.892, 11.495], [2.804, 1.887, 9.492], [6.874, 1.074, 10.865], [6.829, 5.672, 15.304], [1.381, 9.064, 15.598], [8.402, 7.108, 19.345], [1.355, 7.275, 21.433], [6.682, 6.91, 13.871], [1.244, 4.634, 18.622], [8.354, 5.909, 22.908], [10.105, 4.61, 22.537], [4.857, 2.026, 21.436], [4.857, 5.906, 22.905], [10.148, 5.983, 18.67], [0.104, 1.982, 17.082], [1.633, 3.462, 16.974], [8.587, 8.554, 16.876], [6.603, 9.858, 22.535], [6.608, 4.613, 22.536], [10.32, 7.741, 17.562], [6.69, 0.118, 18.784], [6.603, 8.386, 21.143], [1.016, 1.31, 14.607], [1.354, 2.024, 21.437], [1.345, 7.013, 19.406], [1.354, 8.715, 22.958], [8.353, 0.657, 22.912], [4.738, 8.303, 17.27], [10.258, 0.807, 18.78], [10.103, 9.86, 22.536], [3.106, 3.136, 21.151], [10.105, 3.136, 21.149], [8.352, 8.716, 22.955], [4.858, 3.466, 22.962], [6.067, 1.639, 17.64], [1.458, 1.791, 19.357], [4.956, 6.844, 18.975], [6.032, 1.167, 14.366], [4.851, 0.657, 22.907], [10.105, 8.386, 21.146], [3.105, 8.387, 21.145], [6.036, 4.118, 18.292], [8.354, 7.274, 21.43], [2.944, 5.851, 18.824], [6.65, 9.038, 17.422], [4.854, 7.274, 21.431], [3.106, 4.61, 22.538], [6.681, 3.684, 15.727], [1.356, 5.905, 22.906], [3.823, 7.412, 13.253], [6.872, 5.893, 18.826], [8.738, 9.951, 18.369], [0.511, 3.573, 13.144], [2.518, 0.299, 15.492], [2.826, 7.308, 17.429], [8.356, 3.467, 22.962], [4.842, 9.775, 19.022], [10.102, 5.857, 20.95], [8.809, 2.258, 13.941], [8.355, 2.023, 21.437], [4.415, 1.977, 19.378], [1.354, 3.464, 22.965], [3.097, 0.608, 20.951], [5.1, 6.754, 15.929], [3.105, 5.859, 20.951], [10.1, 0.608, 20.952], [3.103, 0.489, 18.816], [4.854, 8.714, 22.959], [6.602, 0.608, 20.951], [7.679, 3.002, 17.651], [8.323, 1.801, 19.216], [1.352, 0.656, 22.91], [6.606, 5.858, 20.948], [6.608, 3.137, 21.148], [3.103, 9.861, 22.536], [1.338, 2.009, 12.889], [3.357, 9.763, 17.054], [10.462, 8.773, 14.503], [3.494, 4.204, 17.703], [3.017, 1.783, 17.008], [9.384, 9.908, 15.454], [8.726, 5.026, 14.538], [7.59, 6.58, 16.938], [0.997, 0.677, 11.935], [10.37, 5.193, 16.619], [4.717, 2.92, 17.936], [5.16, 7.61, 14.283], [7.225, 2.285, 14.754], [0.698, 6.002, 14.216], [1.236, 9.915, 18.419], [8.541, 4.6, 18.613], [0.234, 8.835, 12.82], [8.862, 3.841, 12.924], [1.459, 8.475, 17.354], [9.752, 1.299, 15.335]]}, "structure_after_r2SCAN": {"cell_angstrom": [10.5, 10.5, 28.0], "elements": "O O O O O O O O O O Si O O Si O Si O Si Si Si O O Si O Si Si O O O O O O O O O Si Si Si Si O O O O Si Si Si Si O O O O O O Si O Si Si Si O Si Si O O O Si O O O O O O O Hf O O Hf O O O Hf Hf O Hf O Hf Hf Hf Hf O Hf O O Hf O O O Hf Hf Hf O O O O O O O O O O O O Hf Hf O Hf Hf O O O Hf O O Hf O O O O O Hf O O O O O O Hf O O Hf O O O O Hf Al O Al O O O O O O O Al Al Al O O O O Ga Al Ga", "tags": "00000010100110011001011100111000000101111111001101010010101110101011111111121122221111221121212211222221111222121122121111112121212212212211222211111111111111111111", "positions_angstrom": [[5.554, 1.892, 6.011], [6.562, 4.452, 5.503], [10.26, 9.547, 7.449], [0.335, 1.472, 8.567], [4.855, 10.169, 7.376], [3.696, 0.195, 5.035], [8.15, 2.125, 15.827], [0.95, 10.071, 5.122], [2.03, 4.138, 14.966], [6.982, 8.707, 7.477], [5.445, 3.518, 6.305], [2.617, 5.436, 12.515], [4.367, 0.8, 11.067], [2.313, 3.588, 5.939], [0.058, 5.784, 7.714], [3.416, 6.782, 9.063], [0.569, 4.409, 9.658], [0.138, 5.9, 6.1], [1.889, 1.726, 8.171], [3.88, 6.337, 12.118], [4.656, 7.613, 8.281], [1.784, 7.132, 9.338], [1.585, 4.859, 13.577], [8.292, 3.836, 8.99], [2.177, 0.62, 5.495], [10.296, 10.442, 8.777], [7.016, 3.775, 12.542], [3.566, 0.546, 13.823], [5.349, 9.545, 14.849], [8.821, 9.131, 5.418], [3.919, 3.954, 5.848], [5.776, 3.847, 7.895], [0.394, 7.495, 5.75], [2.238, 0.575, 7.104], [6.264, 9.827, 5.235], [5.756, 10.541, 10.969], [7.304, 8.705, 5.863], [3.669, 2.243, 10.825], [1.278, 5.618, 8.787], [9.512, 7.712, 14.928], [8.761, 0.357, 9.199], [6.441, 5.206, 10.166], [4.02, 6.533, 10.529], [5.156, 10.783, 13.794], [7.601, 5.665, 5.945], [6.919, 4.729, 8.699], [8.548, 1.062, 10.643], [5.742, 9.856, 12.504], [7.612, 5.646, 7.568], [2.897, 5.387, 8.322], [9.173, 5.46, 5.499], [9.38, 2.482, 10.783], [2.057, 3.175, 7.486], [10.387, 9.056, 5.906], [0.384, 9.534, 9.981], [5.102, 0.3, 5.891], [5.913, 4.367, 11.489], [5.566, 8.991, 8.241], [2.804, 2.726, 12.073], [0.208, 10.034, 11.536], [9.505, 3.982, 10.056], [7.103, 7.134, 5.408], [5.173, 5.399, 12.538], [1.957, 2.213, 5.073], [9.956, 6.146, 14.934], [1.336, 4.87, 5.589], [5.806, 9.451, 9.786], [9.148, 10.533, 11.745], [4.903, 3.316, 10.785], [9.141, 5.044, 11.21], [2.867, 1.922, 9.444], [6.95, 1.126, 10.89], [6.715, 6.037, 14.77], [1.322, 9.44, 15.523], [8.365, 7.548, 18.897], [1.367, 7.781, 20.992], [6.925, 7.393, 13.434], [1.257, 5.091, 18.409], [8.367, 6.415, 22.468], [10.117, 5.116, 22.097], [4.869, 2.532, 20.995], [4.869, 6.412, 22.464], [10.107, 6.322, 18.329], [0.18, 2.152, 16.62], [1.576, 3.748, 16.881], [8.528, 8.826, 16.562], [6.615, 10.364, 22.094], [6.62, 5.119, 22.095], [10.266, 8.055, 17.258], [6.706, 0.51, 18.396], [6.616, 8.892, 20.702], [0.887, 1.428, 14.173], [1.366, 2.53, 20.996], [1.413, 7.575, 18.929], [1.366, 9.221, 22.517], [8.365, 1.162, 22.471], [4.755, 8.624, 16.712], [10.26, 1.154, 18.376], [10.115, 10.366, 22.095], [3.118, 3.641, 20.71], [10.117, 3.642, 20.709], [8.364, 9.221, 22.514], [4.87, 3.972, 22.521], [6.055, 2.013, 17.25], [1.428, 2.335, 18.871], [4.948, 7.243, 18.563], [5.96, 1.581, 14.017], [4.864, 1.162, 22.467], [10.117, 8.891, 20.705], [3.117, 8.893, 20.705], [5.986, 4.527, 17.851], [8.366, 7.78, 20.99], [2.999, 6.28, 18.402], [6.633, 9.328, 17.169], [4.866, 7.78, 20.99], [3.118, 5.116, 22.097], [6.627, 4.062, 15.332], [1.368, 6.411, 22.465], [3.979, 7.734, 12.871], [6.84, 6.284, 18.376], [8.76, 10.319, 17.972], [0.537, 3.809, 12.866], [2.375, 0.694, 15.303], [2.863, 7.674, 16.967], [8.368, 3.973, 22.521], [4.884, 10.25, 18.76], [10.114, 6.363, 20.509], [8.83, 2.469, 13.549], [8.367, 2.529, 20.996], [4.43, 2.464, 18.979], [1.366, 3.97, 22.524], [3.109, 1.114, 20.51], [5.119, 7.127, 15.373], [3.117, 6.365, 20.51], [10.113, 1.114, 20.511], [3.212, 0.873, 18.443], [4.866, 9.22, 22.518], [6.614, 1.114, 20.51], [7.623, 3.406, 17.206], [8.361, 2.216, 18.781], [1.364, 1.161, 22.469], [6.619, 6.364, 20.507], [6.62, 3.643, 20.707], [3.115, 10.367, 22.095], [1.252, 2.178, 12.568], [3.502, 10.192, 16.685], [10.51, 9.077, 14.356], [3.455, 4.6, 17.354], [3.078, 2.176, 16.706], [9.286, 10.167, 15.143], [8.752, 5.307, 14.236], [7.522, 6.866, 16.48], [1.105, 0.841, 11.549], [10.347, 5.443, 16.36], [4.691, 3.306, 17.472], [5.43, 8.211, 13.634], [7.176, 2.768, 14.202], [0.745, 6.18, 13.989], [1.329, 10.311, 18.159], [8.497, 4.988, 18.287], [0.495, 9.007, 12.726], [9.055, 4.116, 12.73], [1.42, 8.733, 17.269], [9.662, 1.535, 14.955]]}, "run_times": ["melt and quench of 2 cells with the learned potential PET-MAD, 64 runs (164 atoms): 2,020 to 6,448 s each on 4 vCPUs (AMD EPYC, Intel Xeon).", "r²SCAN relaxation, 128 runs (164 atoms): 102 to 666 s each on 16 vCPUs (AMD EPYC, Intel Xeon).", "HSE06 single point, 4 runs (164 atoms): 408 to 1,128 s each on 16 vCPUs (AMD EPYC, Intel Xeon)."]}